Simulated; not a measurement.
{"formula": "HoPt3", "space_group": "Pm-3m", "property": "orbital make-up of the electronic states", "method": {"name": "r²SCAN, with Löwdin's projections of the states", "program": "our DFT code", "known_error": "In our tests on 61 crystals, our DFT code and VASP agreed within 0.05 eV on a centre and 1 point on a share nine times in ten, but another choice of orbitals often changes a share by 10 to 60% of itself, and typically moves a centre by 0.1 eV, or by 0.3 for an early metal's d and 0.7 for a metal's p."}, "notes": ["Our DFT code projects the states on free atoms' orbitals, made orthogonal by Löwdin's method, and our own script averages over energy, so counts and shares are approximate.", "A shell's centre is the mean energy of the middle 80% of its filled states, over all its element's atoms, and its marks are the means around their 10% and 90% points. Its count includes its share of the bonds, so a formally empty shell has one too.", "Energies are from the Fermi level, and states are counted down to −12 eV, or −17 for Ho 5d. A shell may have gaps between its marks, so its centre is a mean and needn't be a level. Weight in a distant band can pull a mark far out, and the centre too.", "Densities of states are of both spins, and are converged to about 5%, except beside narrow peaks and in dips. Those at the Fermi level are averaged over about 0.1 eV, so beside a steep edge they take in its tail.", "The rest of the states lies in shells that aren't named, such as most elements' outer s, or in no orbital, as between the atoms. Most metals' empty p shells aren't projected on, so their neighbours' counts and shares take in part of that weight.", "The d shell of Ho is wide enough to take in part of the neighbours' states, so its weight in the filled states and at the Fermi level can be too high.", "These states are calculated without spin–orbit coupling, which would split Pt 5d.", "The remaining notes are on the crystal's structure and ground state.", "Ho is calculated as trivalent, with its 4f electrons held in the core, so their moment and levels are left out. Its PAW file is pslibrary's, regenerated with an added f projector that was set by agreement with VASP.", "The ground state's values with spin–orbit coupling are our DFT code's without it, plus the changes that VASP finds in r²SCAN, since our DFT code can't add it with our PAW files that hold 4f electrons in the core."], "structure": {"cell": {"a": 4.076}, "sites": [["Ho", "1a", 0, 0, 0], ["Pt", "3c", 0, 0.5, 0.5]], "relaxed_in": "r²SCAN", "starting_structure": "a measured one from the Crystallography Open Database"}, "values": {"filled_shells": {"Ho 5d": {"electrons_per_atom": 2.3, "centre_eV": -3.44, "lower_mark_eV": -5.7, "upper_mark_eV": -0.7}, "Pt 5d": {"electrons_per_atom": 9.0, "centre_eV": -3.06, "lower_mark_eV": -5.1, "upper_mark_eV": -1.0}}, "states_at_the_fermi_level_per_eV_per_atom": 0.72, "mean_states_per_eV_per_atom_in_ranges_from_the_fermi_level": {"−1.5 to 0 eV": 0.84, "−0.3 to 0 eV": 0.89, "0 to 0.3 eV": 0.51, "0 to 1.5 eV": 0.16}, "shares_at_the_fermi_level_percent": {"Pt 5d": 79, "Ho 5d": 9, "the rest": 12}, "states_at_the_fermi_level_per_eV_per_atom_of_its_element": {"Ho 5d": 0.25, "Pt 5d": 0.76}}, "ground_state": {"method": "r²SCAN", "program": "our DFT code", "energy_above_hull_meV_per_atom": 0, "magnetic_order_without_4f_moments": "none"}, "notes_on_the_results": {"notes": ["Within 1.5 eV of the Fermi level the density of states, per eV and atom and averaged over about 0.1 eV, is highest (1.02) at the lower end of that range. Within 1.5 eV of the Fermi level it is lowest (0.020) at +1.45 eV."]}, "run_times": {"this_property": ["Our DFT code, r²SCAN single point with density of states (4 atoms, 9×9×9 k-mesh, 16×16×16 k-mesh for the density of states): 6 s on 4 vCPUs (AMD EPYC)."]}}